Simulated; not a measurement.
{"step": "TiCl2* → TiCl* + Cl*", "face": "C54-TiSi₂(131)", "about": "Part of a network of reactions for the thermal atomic layer deposition of TiSi2 on itself. The slab was cut from the crystal at rev-vdW-DF2's lattice (a = 4.805, b = 8.267, c = 8.541 Å), and is 7.5 Å thick, with its lowest 50% of atoms held and Si and Ti outermost. In rev-vdW-DF2 its surface energy is 10% above that of the lowest face that was tried, (111), at chemical potentials midway between those of the film's equilibria with its two neighbouring solids. In rev-vdW-DF2's tests of this slab with Cl, CO and an adatom, a finer k-mesh than the energies' moved an energy of adsorption by up to 0.01 eV (0.8%), a wider cell (where the site was the same) by 0.008 eV (0.5%), and more held layers by 0.01 eV (0.7%), where the percentages are of those energies' mean size. By rev-vdW-DF2's static energies this ending would take up more Si even at the film's Si-poor limit, so a lone fragment here binds to a face that would probably be partly covered. The film is taken to be this form of the crystal, though it may grow in another, or be amorphous.", "method": "Plane-wave PAW DFT in our DFT code. rev-vdW-DF2 made the structures and vibrations, from starts that learned potentials proposed, and r²SCAN+rVV10, optB88-vdW and RPBE are single points on those structures. optB88-vdW is close kin to rev-vdW-DF2, so their agreement shows little, and RPBE has no dispersion, so it binds large fragments too weakly. A star marks what is adsorbed. Each fragment is alone in its cell on a clean face, where a film that grows is crowded and rough. Energies are electronic, with no zero-point energy unless they say so. The slab is Ti24Si48, with its lowest 36 atoms held, in a cell of 1.11 nm² by 22.5 Å, with a dipole correction. Its k-mesh is 2×2 shifted for structures and 3×3 shifted for energies, which are extrapolated from a Gaussian smearing of 0.2 eV. Each energy had a search for lower electronic states. rev-vdW-DF2's also tested for a magnet, and the other methods have spin only where it found one. Wavenumbers are with the slab held still, so by the reduced mass the stretch of a bond to one of its atoms is too low, by up to about half where that atom is much the lighter. Reactants and products are each at their lowest found, and apart, from runs that aren't among those timed here. Atoms count as bonded within 1.22 times the sum of their covalent radii plus 0.1 Å, and hollows of different stacking aren't told apart.", "search": "The learned potential PET-MAD began 18 scans and 40 guesses with the bonds half made, and refined the lowest, which it also tried at 24 other places. Another learned potential climbed from 32 copies of the lowest tops. DFT tried 3 of the lowest paths, and a lower one may exist. Moves between sites and conformers are taken to be faster than the step. One calculator jumped between all these structures, which is the likely cause of any warning on its trajectory's energy.", "known_errors": ["Against 15 barriers of small molecules on Ru, Rh, Ir and NiAl, derived from measurements (three are those of functionals that match molecular beams, one of them RPBE), the mean absolute error was 0.41 eV (46% of the mean size) in rev-vdW-DF2, 0.50 (55%) in r²SCAN+rVV10, 0.35 (39%) in optB88-vdW and 0.16 (18%) in RPBE. On average rev-vdW-DF2 put the 7 from the gas 0.56 eV (77%) too low, the 5 splittings on the surface 0.29 eV (31%) too low and the 3 recombinations 0.28 eV (22%) too high. In rev-vdW-DF2, 29 differences between them of over 0.2 eV (0.87 on average) were 58% off, and 86% had the right sign. So rev-vdW-DF2 missed our pass mark (0.2 eV and 25%, with differences under 50% off and 85% right in sign). RPBE met it. Trends between faces are barely tested. No measured case had a halogen, a precursor or a large ligand, or was on Mo or a silicide.", "In all 26 whole reactions that were checked against tabulated enthalpies (of metal halides, carbonyls and RuO₄), all four methods put the way from the gaseous precursor to the film too far uphill, by a mean 1.6 to 1.9 eV a molecule (47% to 57% of the mean size). Their spread doesn't show this error, and how it's shared among the steps is unknown.", "A random 162 steps were searched again on PET-MAD alone, about three times as hard and from another seed. In rev-vdW-DF2 its top was over 0.1 eV lower (about 14% of a typical barrier) in 24, and that much higher in 11. Only 10 of the lower ones were converged saddles that lead to the products, and those were at most 0.5 eV lower.", "As a test of the program alone, VASP made r²SCAN+rVV10 single points on the same structures for 1099 steps of smaller fragments without spin. Its barriers differed from our DFT code's by a mean 0.004 eV (0.6% of their mean size), and by at most 0.03."], "outcome": "The top is a saddle that was converged on DFT's forces, with a negative curvature along its mode. DFT relaxations from its two sides gave the structures before and after it. Those could stop at 0.05 eV/Å, so either may be a shelf and no true minimum.", "top_above_the_reactants_eV": {"rev-vdW-DF2": 1.15, "r²SCAN+rVV10": 1.27, "optB88-vdW": 1.16, "RPBE": 1.19, "range": "0.12 eV, 10% of their mean size (0.12 eV without RPBE)"}, "reaction_energy_eV": {"rev-vdW-DF2": 0.85, "r²SCAN+rVV10": 0.92, "optB88-vdW": 0.84, "RPBE": 0.79, "range": "0.13 eV, 15% of their mean size (0.08 eV without RPBE)", "signs": "agree"}, "rates": {"about": "By transition-state theory, at kT/h over the highest in free energy of the top and the two sides, with no tunnelling, diffusion or count of equivalent paths. Where two fragments meet, a constant is per site, and is to be multiplied by both coverages. The adsorbate's atoms vibrate harmonically on a rigid slab, with imaginary modes and those under 50 cm⁻¹ raised to that, which understates the entropy of what is loosely bound.", "°C": [200, 300, 400], "forward": {"rev-vdW-DF2_zero_point_change_to_the_top_eV": -0.02, "rev-vdW-DF2_prefactor_over_the_top_at_300_°C_per_s": "4.6e+12", "log10_rate_constant_per_s": {"rev-vdW-DF2": [0.5, 2.7, 4.2], "r²SCAN+rVV10": [-0.7, 1.6, 3.3], "optB88-vdW": [0.4, 2.6, 4.1], "RPBE": [0.1, 2.3, 3.9], "range": [1.2, 1.1, 0.9], "range_without_RPBE": [1.2, 1.1, 0.9]}}, "backward": {"rev-vdW-DF2_zero_point_change_to_the_top_eV": -0.01, "rev-vdW-DF2_prefactor_over_the_top_at_300_°C_per_s": "1.4e+12", "log10_rate_constant_per_s": {"rev-vdW-DF2": [9.0, 9.6, 10.0], "r²SCAN+rVV10": [8.5, 9.2, 9.6], "optB88-vdW": [8.7, 9.3, 9.8], "RPBE": [8.0, 8.7, 9.2], "range": [1.0, 0.9, 0.8], "range_without_RPBE": [0.5, 0.4, 0.4]}}}, "in_rev-vdW-DF2": {"apart": {"TiCl2*": "Ti to 3 Si and 2 Ti; Cl to 1 Ti (×2)", "TiCl*": "Ti to 4 Si and 2 Ti; Cl to 1 Ti", "Cl*": "Cl to 1 Ti"}, "along_the_path": {"before": {"eV_against_the_top_on_the_structures_mesh": -0.39, "parting_Ti1–Cl3_Å": 2.31, "bonded": "Ti to 2 Si and 2 Ti; Cl to 1 Ti (×2)"}, "top": {"eV_against_the_top_on_the_structures_mesh": 0.0, "parting_Ti1–Cl3_Å": 3.4, "bonded": "Ti to 4 Si and 2 Ti; Cl to 1 Ti; Cl to 2 Ti"}, "after": {"eV_against_the_top_on_the_structures_mesh": -0.31, "parting_Ti1–Cl3_Å": 5.04, "bonded": "Ti to 4 Si and 2 Ti; Cl to 1 Ti (×2)"}}, "at_the_top": {"bonds_to_the_slab_Å": {"Ti1–Si(s)": [2.36, 2.53, 2.88, 3.12], "Ti1–Ti(s)": [2.83, 3.15], "Cl2–Ti(s)": [2.46], "Cl3–Ti(s)": [2.41, 2.83]}, "own_bonds_Å": {"Ti1–Cl2": 2.4}, "bader_charge_e": -0.21, "bader_charges_e": {"Ti1": 1.16, "Cl2": -0.68, "Cl3": -0.69}, "work_function_eV": {"clean": 4.38, "with_it": 4.4}, "d_band_centre_of_the_bonded_atoms_when_clean_eV": 1.04, "largest_move_of_a_slab_atom_Å": 0.3, "wavenumbers_cm-1": "41 75 93 111 135 184 212 260 306", "structure_Å": "Ti1 0.00 0.00 1.40; Cl2 1.38 -1.70 2.37; Cl3 -2.52 2.23 1.87; Ti(s) -1.85 0.91 -0.54; Si(s) 0.70 -0.25 -0.84; Si(s) 2.31 1.59 0.02; Si(s) -1.40 -1.61 0.04; Ti(s) 1.22 -2.58 0.08; Si(s) 0.01 2.52 0.02; Ti(s) -2.75 3.78 0.04"}}, "doubts": ["Some of these results are doubtful; see the notes after them."], "notes_on_the_results": {"doubts": ["On a rigid slab the saddle has no imaginary mode, so its lowest one is left out of the rates."]}, "run_times": ["a search for a fragment's poses with the learned potential PET-MAD (75 atoms): 550 s on 16 vCPUs (Intel Xeon).", "a search for a step's saddles with the learned potential PET-MAD (75 atoms): 857 s on 16 vCPUs (AMD EPYC).", "rev-vdW-DF2 search for a saddle and its ends in our DFT code, with the learned potential PET-MAD choosing the steps, 2 runs (75 atoms): 372 to 1,007 s each on 16 vCPUs (AMD EPYC, Intel Xeon).", "rev-vdW-DF2 relaxation of a slab in our DFT code (72 atoms): 31 s on 16 vCPUs (AMD EPYC).", "rev-vdW-DF2 single point on a slab in our DFT code, with a search for lower electronic states, 3 runs (72 to 75 atoms): 17 to 180 s each on 16 vCPUs (AMD EPYC, Intel Xeon).", "r²SCAN+rVV10 single point on a slab in our DFT code, with a search for lower electronic states, 2 runs (72 to 75 atoms): 97 s each on 16 vCPUs (AMD EPYC).", "optB88-vdW single point on a slab in our DFT code, with a search for lower electronic states, 2 runs (72 to 75 atoms): 41 to 47 s each on 16 vCPUs (AMD EPYC).", "RPBE single point on a slab in our DFT code, with a search for lower electronic states, 2 runs (72 to 75 atoms): 38 to 48 s each on 16 vCPUs (AMD EPYC, Intel Xeon).", "searches for saddles and their ends with a learned potential, and not DFT (75 atoms): 29 s on one shared H100.", "rev-vdW-DF2 force constants of an adsorbate by finite differences in our DFT code (75 atoms): 484 s on 16 vCPUs (Intel Xeon)."]}